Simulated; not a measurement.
{"formula": "Au2Am(SO4)4", "space_group": "C2/m", "property": "effective masses", "method": {"name": "r²SCAN without spin–orbit coupling or phonons, as the bare bands' conductivity masses, averaged over each edge's carriers at 300 K", "program": "The DFT code and BoltzTraP2 26.3.1"}, "notes": ["A carrier's mass is the harmonic mean over directions.", "The distance to the next band is the least at one k-point, among the states within 0.1 eV of the edge.", "A density-of-states mass is that of one band with both spins which would hold as many carriers.", "The moments are held in their order, which a real crystal may have lost at 300 K. Another order, even of nearly the same energy, can halve or double a heavy mass.", "Values are capped at 50 mₑ. A heavier mass is only rough, and the interpolation's noise can make it far too light.", "In reality an actinide's 5f bands are much changed by spin–orbit coupling and by correlation, which are left out, so the figures for any edge that is made of them are only a rough guide.", "Coordinates of k are in the reciprocal axes of the conventional cell.", "The remaining notes are on the crystal's structure and ground state.", "Nearly all the compounds of Am from which the hull is built are copies of like elements' compounds, so a missing competing phase is likelier than usual.", "A partly filled 5f shell has several states in r²SCAN, and a calculation can end in one that is up to 0.1 eV per atom above the lowest, with another gap and another ranking of the magnetic orders. In our tests against measurement, r²SCAN bound trivalent americium too weakly, by about 0.8 eV for each Am atom, and tetravalent by 0.4. So it can make americium divalent where it really isn't.", "The ground state's moments on americium are the spins alone, without the orbital moments that spin–orbit coupling brings. In trivalent americium, the usual kind, the orbital moment cancels the spin, so americium may really have no moment.", "r²SCAN puts the filled 5f levels of americium too high and the empty ones too low, so the real gap may be much wider than r²SCAN's, as it was by 1.5 to 2 eV in our tests of three dioxides.", "r²SCAN can choose the wrong magnetic order, or give one to a crystal that really has none."], "caution": "Some of these results are doubtful; see the notes after them.", "structure": {"cell": {"a": 8.999, "b": 8.978, "c": 8.631, "beta": 108.68}, "sites": [["Au", "2a", 0, 0, 0], ["Au", "2b", 0, 0.5, 0], ["Am", "2c", 0, 0, 0.5], ["S", "8j", 0.1714, 0.2514, 0.2391], ["O", "8j", 0.0255, 0.3499, 0.1782], ["O", "8j", 0.1434, 0.1613, 0.3672], ["O", "8j", 0.1828, 0.1583, 0.1009], ["O", "8j", 0.1884, 0.1566, 0.7048]], "relaxed_in": "r²SCAN", "starting_structure": "a guess, made by putting other elements into another crystal's structure, with its cell estimated from like compounds, by learned potentials and a fit to DFT's volumes"}, "values": {"electron_mass_mₑ": 14, "electron_masses_by_direction_mₑ": {"along b": 9.3, "along [101]": 10, "along [10−1]": "over 50"}, "electron_density_of_states_mass_mₑ": 13, "effective_density_of_conduction_states_at_300_K_per_cm3": 1.1e+21, "conduction_bottom_at": "zone-boundary point k = (0.5, 0.5, −0.5)", "distance_to_the_next_conduction_band_of_its_spin_eV": 0.2, "distance_to_the_conduction_bottom_of_the_other_spin_eV": 0.23, "hole_mass_mₑ": 3.9, "hole_masses_by_direction_mₑ": {"at 3° from [101]": 2.0, "along b": 4.2, "along [10−1]": 41}, "hole_density_of_states_mass_mₑ": 4.8, "effective_density_of_valence_states_at_300_K_per_cm3": 2.7e+20, "valence_top_at": "zone-boundary point k = (0.5, 0.5, −0.5)", "distance_to_the_next_valence_band_of_its_spin_eV": 0.32, "distance_to_the_valence_top_of_the_other_spin_eV": 1.52}, "ground_state": {"method": "r²SCAN", "program": "dft", "energy_above_hull_meV_per_atom": 3, "magnetic_order": "ferromagnetic", "kind_of_order_is_decided_in_this_method": false}, "notes_on_the_results": {"notes": ["Electrons, whose edge lies at the zone-boundary point k = (0.5, 0.5, −0.5): 9.27 mₑ along b, 10.4 along [101] and 220 along [10−1], with a harmonic mean of 14.4. Their density-of-states mass, that of one band with both spins which would hold as many carriers as all their valleys do, is 12.6 mₑ. At the edge's own wavevector, the next band of its spin lies 0.20 eV higher. Among the states within 0.1 eV of the edge, that vertical distance is no smaller. The other spin's edge lies about 0.23 eV higher.", "HSE06 puts the valence top at zone-boundary point k = (1, 0, −0.5), so the holes' masses may differ from these.", "The gap of these bands, 0.57 eV, is well under HSE06's, 1.93, so their edges may be other states than the real ones, or have other shapes.", "The remaining notes are on the crystal's structure and ground state.", "The magnetic order is undecided, since the lowest states are too close to rank with confidence."], "on_the_method": {"known_error": "We have no test on magnets or on bands as narrow as its electrons' and holes', whose masses depend strongly on the functional, and whose real carriers often hop as small polarons."}}, "run_times": {"this_property": ["r²SCAN single point with band energies, 6 runs (23 atoms, 144 k-points, spin-polarised): from 61 s (bands at 54 k-points) to 4.2 min (bands at 320 k-points) on 16 vCPUs (Intel Xeon), summing to 14 min.", "BoltzTraP2, band interpolation and Boltzmann transport (23 atoms, 8 bands, 450 irreducible k-points): 5 s on 4 vCPUs (Intel Xeon).", "Together these used 3.7 vCPU-hours."]}}